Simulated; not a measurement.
{"formula": "Ga3UI7", "space_group": "Cm", "property": "magnetic ordering temperature, exchange couplings and magnons", "method": {"name": "r²SCAN+U (U = 1 eV on uranium) fit to collinear orders' energies, with a classical Monte Carlo", "program": "The DFT code and UppASD 6.0.2", "known_error": "Our tests had too few crystals with such spins to give its error."}, "notes": ["These values belong to the calculated collinear order, which may well not be the real one, and another order would have others.", "The couplings are from the energies of collinear orders, with the relaxed crystal held. 10 runs were made, in cells of up to 22 atoms. The k-meshes have 18 to 24 points.", "The Curie–Weiss temperature is much rougher than an ordering temperature, and can have the wrong sign where couplings compete.", "With the same couplings, quantum spins S would have mean-field and Curie–Weiss temperatures (S + 1)/S times as large as these classical ones.", "With a U the couplings and magnons may still be too strong. Classical spins order too low, which can hide that in the temperature.", "The remaining notes are on the crystal's structure and ground state.", "The ground state's moments on uranium are the spins alone, without the orbital moments that spin–orbit coupling brings. The real moments on uranium, and their order, may be quite different, or they may vanish.", "In our tests on UO₂, CeO₂ and CeF₃, the gap in r²SCAN+U was about 1 to 3 eV too narrow (against the measured gaps in Chen and Kaltsoyannis, J. Phys. Chem. C 126, 11426, 2022; Lukens et al., Chemical Science, 2023; and Itoh et al., Journal of Luminescence, 2009).", "r²SCAN+U can choose the wrong magnetic order, or give one to a crystal that really has none."], "caution": "Some of these results are doubtful; see the notes after them.", "values": {"curie_temperature_K": null}, "structure": {"cell": {"a": 12.899, "b": 9.592, "c": 8.607, "beta": 115.27}, "sites": [["Ga", "2a", 0, 0, 0], ["Ga", "4b", -0.0523, 0.2774, 0.4183], ["U", "2a", 0.5456, 0, -0.0033], ["I", "2a", 0.3516, 0, 0.1407], ["I", "2a", 0.6085, 0, 0.6771], ["I", "2a", 0.8267, 0, 0.1458], ["I", "4b", 0.1307, 0.2612, 0.2647], ["I", "4b", 0.3867, 0.2253, 0.775]], "relaxed_in": "r²SCAN+U (U = 1 eV on uranium)", "starting_structure": "a calculated one from the Alexandria database"}, "ground_state": {"method": "r²SCAN+U", "program": "dft", "energy_above_hull_meV_per_atom": 146, "magnetic_order": "ferromagnetic", "kind_of_order_is_decided_in_this_method": false}, "notes_on_the_results": {"notes": ["The fit is too poor for any of the figures below to be given as a value. Such a misfit comes from couplings of more than two spins, from orbitals that are filled differently in different orders, or from longer couplings than could be fitted.", "They are fitted to E = −Σ J e·e over pairs of unit vectors, so a positive J favours parallel spins. There are 2 couplings, out to 8.6 Å, which take in those of longer bonds. Of the couplings, 1 is too small to tell from none, and taken as none. The fit misses the energies by 0.02 meV per spin, where those energies span 0.24 meV per spin. The spins are U 2.0 μB, by the orders' net moments. Spin–orbit coupling is left out, and the functional describes the f moments of U badly, so what follows may be far from the truth.", "The chief couplings in meV, each with the first atom's number of such neighbours: U–U +0.05 (4 at 8.04 Å).", "All of one atom's couplings add up to: U +0.20 meV.", "In the model this order is stable against every small turn, so no spiral, canting or other order lies lower.", "In a classical Monte Carlo (UppASD) it orders at 0.32 K, against 0.76 K in mean field. In one direction its order has next to no stiffness, since its layers or chains are hardly coupled or since couplings cancel, and a lone layer or chain of such spins never quite orders. So the Monte Carlo's figure is only an estimate: the temperature at which the order spreads across the finite sample that was simulated, or across one of its layers. Whether and where the real crystal orders would depend on its anisotropy and on quantum fluctuations, which are left out. The Curie–Weiss temperature is +0.76 K for these classical spins.", "Magnons, by UppASD's linear spin-wave theory without anisotropy: their band is 0.39 meV wide, and some spins twist almost freely, at least in one direction, so no stiffness is given for the long waves.", "The remaining notes are on the crystal's structure and ground state.", "The crystal's relaxation moved far from the starting structure.", "The magnetic order is undecided, since the lowest states are too close to rank with confidence. The spins lie 8.0 Å or more apart and hardly couple, so they would be paramagnetic at all but the lowest temperatures."]}, "run_times": {"this_property": ["r²SCAN+U single point, 10 runs (22 atoms, spin-polarised): from 66 s (24 k-points) to 5.0 min (18 k-points) on 16 vCPUs, summing to 18 min.", "UppASD, classical Heisenberg Monte Carlo temperature scan with the model's ground state and spin waves (1 spin and 2 couplings per cell, supercells of some thousands of spins): 21 s on 16 vCPUs (AMD EPYC).", "Together these used 5.0 vCPU-hours."]}}